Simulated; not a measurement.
{"formula": "CrCo2Ni5", "space_group": "Pbam", "property": "magnetic ground state among collinear orders", "method": {"name": "r²SCAN", "program": "dft", "known_error": "On metals of V to Ni other than oxides and halides in our tests, it told rightly whether a magnet has a net moment or is an antiferromagnet in 82 of 96, made strong magnets' net moments 14% too large on average, and gave moments to 13 of 22 that have no magnetic order. Its competing phases and elements may have used any of our builds. Put on one zero, their energies agreed within 0.13 meV per atom in nine of ten, but about one magnetic run in fifty ended in another state."}, "notes": ["The moments are spins alone, and a site's is that within a sphere whose radius is about 0.4 of its atom's shortest bond.", "A label such as Ni1 counts that element's sites, in the structure's order.", "Moments that are too large can reverse the polarisation's sign, as they do in iron.", "r²SCAN puts the magnetic metals Cr, Fe and Co too low in energy beside many of their compounds, so one that has been made can seem unstable, most of all where that element is among its competing phases.", "In our tests r²SCAN made most magnetic metals' net moments too large, a few by over half. A weak moment can be several times too large, and even a large one may not be real."], "caution": "Some of these results are doubtful; see the notes after them.", "structure": {"cell": {"a": 5.056, "b": 10.112, "c": 3.414}, "sites": [["Cr", "2a", 0, 0, 0], ["Co", "4h", 0.2571, 0.1278, 0.5], ["Ni", "2c", 0, 0.5, 0], ["Ni", "4g", -0.0033, 0.7513, 0], ["Ni", "4h", 0.2478, 0.3746, 0.5]], "relaxed_in": "r²SCAN", "starting_structure": "a calculated one from the Alexandria database"}, "values": {"magnetic_order": "ferrimagnetic", "kind_of_order_is_decided_in_this_method": true, "net_moment_μB_per_formula_unit": 3.49, "magnetisation_T": 0.47, "site_moments_μB": {"Cr": -2.54, "Co": 1.88, "Ni1": 0.62, "Ni2": 0.76, "Ni3": 0.39}, "spin_polarisation_at_fermi_level_percent": -64, "list_of_orders": [{"order": "the ground state's order (spins opposed in all of the Co–Cr pairs at 2.55 Å, none of the Co–Co pairs at 3.51 Å and none at 3.54 Å)", "energy_meV_per_magnetic_atom": -11.9}, {"order": "spins opposed in half of the Co–Cr pairs at 2.55 Å, none of the Co–Co pairs at 3.51 Å and none at 3.54 Å", "energy_meV_per_magnetic_atom": -7.2}, {"order": "parallel spins", "energy_meV_per_magnetic_atom": 0}]}, "ground_state": {"method": "r²SCAN", "program": "dft", "energy_above_hull_meV_per_atom": 92}, "notes_on_the_results": {"notes": ["By their coarse meshes of k-points, the list's energies can be several meV off.", "The polarisation is averaged over about 0.1 eV, and is negative since it favours the minority spin.", "Spins are parallel out to 2.47 Å, and opposed in all of the Co–Cr pairs at 2.50 Å and in all of the Cr–Ni2 pairs at 2.51 Å. That leaves out the Ni atoms with smaller moments.", "This is the lowest state found from 28 collinear starts. The list's distances and energies, per magnetic atom, are from rougher runs with fewer k-points, on the structure relaxed from parallel spins. With the two compared states relaxed and with the full k-points, this state lies 14.7 meV per magnetic atom below parallel spins. The list leaves out further states, from +9.8 up. The atoms that count as magnetic here are all of the Cr, all of the Co and 3/5 of the Ni."]}}